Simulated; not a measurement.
{"formula": "La3O3(AsO4)", "space_group": "C2/m", "property": "spin–orbit splittings at the band edges", "method": {"name": "r²SCAN with spin–orbit coupling", "program": "dft", "known_error": "In our tests on 11 semiconductors with no atom heavier than tellurium, r²SCAN's split-off energies were typically 5% under the measured ones (in Carrier and Wei, arXiv:cond-mat/0403409), while its gaps are usually too narrow, and its spin splittings have had only one test against measurement (Sakano et al., arXiv:1205.3005)."}, "notes": ["The bands, and so the gap, were made self-consistent with spin–orbit coupling, with no atom moved.", "The crystal has an inversion, which with time reversal keeps every level twofold, so no band's spins are split.", "Coordinates of k are in the reciprocal axes of the conventional cell.", "The remaining notes are on the crystal's structure and ground state.", "The gap in r²SCAN is typically 20 to 30% too narrow, by our tests."], "structure": {"cell": {"a": 13.391, "b": 13.754, "c": 12.674, "beta": 108.67}, "sites": [["La", "4g", 0, 0.1915, 0], ["La", "8j", 0.0039, 0.1747, 0.3132], ["La", "8j", 0.1525, 0.326, 0.5539], ["La", "8j", 0.1775, 0.3439, 0.2278], ["La", "8j", 0.1816, 0.3422, 0.8904], ["As", "4i", 0.1631, 0, 0.8823], ["As", "4i", 0.1671, 0, 0.2606], ["As", "4i", 0.4985, 0, 0.682], ["O", "4h", 0, 0.2163, 0.5], ["O", "4i", 0.0662, 0, 0.3161], ["O", "4i", 0.1928, 0, 0.7617], ["O", "4i", 0.2777, 0, 0.9893], ["O", "4i", 0.279, 0, 0.3737], ["O", "4i", 0.385, 0, 0.7149], ["O", "4i", 0.3968, 0, 0.201], ["O", "8j", 0.002, 0.3975, 0.3901], ["O", "8j", 0.0016, 0.2855, 0.1645], ["O", "8j", 0.0958, 0.1018, 0.8891], ["O", "8j", 0.1587, 0.1022, 0.1842], ["O", "8j", 0.1626, 0.2446, 0.7222], ["O", "8j", 0.1694, 0.274, 0.056], ["O", "8j", 0.173, 0.2514, 0.3877]], "relaxed_in": "r²SCAN", "starting_structure": "a guess, made by putting other elements into another crystal's structure, and relaxing or resizing it with learned potentials"}, "values": {"r²SCAN_gap_without_the_coupling_eV": 4.31, "r²SCAN_gap_with_the_coupling_eV": 4.31, "valence_top_at": "near k = (0.08, 0, 0.04)", "conduction_bottom_at": "Γ", "valence_spin_splitting_meV": 0, "valence_spin_splitting_coefficient_α_eV_Å": 0, "conduction_spin_splitting_meV": 0, "conduction_spin_splitting_coefficient_α_eV_Å": 0}, "ground_state": {"method": "r²SCAN", "program": "dft", "energy_above_hull_meV_per_atom": 0, "magnetic_order": "none"}, "notes_on_the_results": {"notes": ["Without the coupling, neither edge is a threefold level that lies clear of the other bands, so no split-off energy is given."]}, "run_times": {"this_property": ["r²SCAN+SOC single point with band energies (66 atoms, 12 k-points, with a search for the band edges over many further k-points): 3.2 min on 16 vCPUs (Intel Xeon)."]}}